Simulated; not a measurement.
{"title": "Selective deposition: MoO₂Cl₂ [dichlorodioxomolybdenum] on a layer of the inhibitor SiMe₂(NMe₂)₂ [bis(dimethylamino)dimethylsilane] on bare Mo(110)", "layer": {"each_molecule_binds_by": "SiMe₂(NMe₂)₂ → SiC₆H₁₇N₂* + ½ H₂", "molecules_in_the_full_cell": 3, "molecules_per_nm2": 2.0, "note": "The layer is taken as given here, whether or not it would form and last at a process's temperature."}, "notation": "A star marks what is bound to the surface, and an inhibitor's group is written as its formula in square brackets.", "series": [{"series": "Selective deposition: MoO₂Cl₂ [dichlorodioxomolybdenum] on a layer of SiMe₂(NMe₂)₂ [bis(dimethylamino)dimethylsilane] on each surface", "what_changes": "the surface"}, {"series": "Selective deposition: each precursor on a layer of SiMe₂(NMe₂)₂ [bis(dimethylamino)dimethylsilane] on bare Mo(110)", "what_changes": "the precursor"}, {"series": "Selective deposition: MoO₂Cl₂ [dichlorodioxomolybdenum] on a layer of each inhibitor on bare Mo(110)", "what_changes": "the inhibitor"}], "method": {"slab": "The slab was cut from the bulk crystal, with 4 atomic layers. The lowest 2 are held at the bulk's places. Its pattern was then repeated in a wider cell. Learned potentials proposed the layer's packing. For this record DFT relaxed all but the 44 held atoms of the slab's 166 (Mo₈₈Si₃C₁₈H₅₁N₆), in a periodic cell of 12.96 by 13.34 Å at 117° (1.54 nm²) that is 27.5 Å high. Those atoms and that height are the full layer's.", "dft": "Plane-wave PAW DFT, with a cutoff of 540 eV (around which the plane waves fade out), a 2×2 mesh of k-points shifted from Γ by 0.5 and 0.5 of a step, Gaussian smearing of 0.2 eV and a dipole correction. Each gas is one molecule in a box, at the same cutoff. Structures were converged on r²SCAN+rVV10's own forces, to 0.05 eV/Å, or at worst 0.1, unless a doubt says otherwise, by our optimiser, in which a learned potential only chooses the next point. Each energy is then a single point with a search for lower electronic states, magnetic ones included. The values in optB88-vdW and rev-vdW-DF2 are such single points on r²SCAN+rVV10's structures, and not those methods' own minima or saddles.", "search": "The structures were proposed by the potential PET-MAD (PET-MAD-S 1.6, learned from r²SCAN without spin), with D3(BJ) added. For binding, the whole precursor was dropped on the layer from up to 32 starts, and the lowest were briefly annealed with the layer. A reaction's own start counts as bound too, unless the potential's way in to it has a hump that would hinder it. A lower start behind such a hump is noted, or listed as a reaction if it binds by over 1.8 eV. Each search's energies count from the lowest, in DFT, of a few forms of the layer alone, among them any lower one that it had itself made. These reactions were searched, unless a note says otherwise: the sort that is fastest on the clean face and up to two others, at the roomiest places that the layer leaves, and the likeliest of a few sorts of attack on the inhibitor. For each, the precursor was lowered into the layer from up to 32 starts, held with its bonds half made, and annealed. The lowest structures were climbed to saddles, or scanned along those bonds. Where the top was low, the precursor was also drawn back out by stages, to look for a higher point on its way in. DFT then converged the best path's top and its products, but didn't follow the path between them. A saddle has a negative curvature in DFT along the reacting bonds, and may have soft unstable motions besides. Where none was reached, the top is a structure that springs held, without the springs' energy, which can lie above or below the true saddle. Where the way in has a top too, the values are for the one whose free energy at 500 K is estimated to be higher, and each rate takes whichever is higher by its own method and temperature. A second learned potential also annealed some of the best structures, and its structure is used where DFT found that clearly lower. A lower pose or path, or another reaction altogether, may exist.", "states": "All of these are r²SCAN+rVV10's, unless a key names another method. An atom's number is its place in the cell, and a bonded neighbour is any atom within about 1.3 times the sum of the covalent radii, which at a saddle can be a mere contact. Energies count from the surface before the step, with any arriving gas far away. The dipole is the whole cell's, and is positive where its positive end is on top. The room above a site is the mean distance to the inhibitors' nearest heavy atom from points 1.5, 3 and 4.5 Å above it, each counted up to 6 Å. Positions are those of the precursor and the atoms that hold it, with the vacuum along +z.", "rates": "Rates are by transition-state theory, from each named method's energies on r²SCAN+rVV10's structures, with a value for each temperature. The spread is the range of the methods' logarithms. rev-vdW-DF2 and optB88-vdW are close kin, so their agreement shows little. Gases are ideal, with their translation, rigid rotation, symmetry number and spin. Vibrations from the clean face are r²SCAN+rVV10's harmonic ones for the same sort of state without the inhibitor, so they leave out any entropy that crowding takes. Estimated vibrations come from a rule of ours, which turns a gas's rigid motions into soft vibrations and is fitted to calculated ones, so their prefactors are only typical ones. On 919 calculated states, most of them outside that fit, it misses the free energy's thermal part by 12% on average (about 13-fold in a rate at 280 °C), and by far more with bulky ligands, so it's shifted to match a like calculated state where there is one. Every site is taken to cover 0.2 nm², to match the calculated one, to ignore its neighbours and to trap each molecule that strikes it while it's empty. Desorption follows from that by detailed balance. “At once” marks a constant over kT/h, about 10¹³ s⁻¹, where this theory fails and no spread is given. A reaction's rate is how fast an unreacted site is converted for good, if that were its only reaction. A product can fall back until its by-product leaves, or until a further step uses it up, which is assumed to take a second. Only the time that a site spends unreacted is counted, so a rate can exceed that step's. The rate includes the wait for a molecule, so it can't exceed the collisions, and methods that all reach that limit may still differ on the barrier. Tunnelling, other conformers and a weakly bound molecule's free gliding are left out, so the spread isn't the whole error. These are single steps on an ideal face, and not rates of growth."}, "known_errors": ["This method's transition states missed our check against measurements: r²SCAN+rVV10 put 18 of 19, mostly of small molecules on silicon and metals, lower against the gas than experiments do, and was off by 0.38 eV on average (76% of their mean size, or 3.7 decades in a rate at 250 °C), and rev-vdW-DF2 by 0.30 eV (59%). A second check judged r²SCAN+rVV10's mean errors by pass marks that we fixed beforehand. Its measurements are mostly of small molecules, and its desorptions mostly of weakly bound ones, near 200 K. The 55 free-energy barriers to desorption from metals were 22% off, mostly too high, which passes, but is no better than guessing one value for all (rev-vdW-DF2 was 30% off, mostly too low, and misses). Without Au and Ag r²SCAN+rVV10's error is 32%, which would miss. The 31 on bare oxides and graphite were 18% off, which passes (rev-vdW-DF2 was 29% off, and misses). The 20 prefactors of desorption were 1.5 decades off, mostly too high, which only just passes, but is no better than guessing one value for all. The 16 free-energy barriers to a first reaction on metals were 26% off, mostly too low, which misses (rev-vdW-DF2 was 26% off, mostly too low, and misses). The 14 free-energy barriers to a layer's decomposition on metals were 51% off, mostly too high, which misses, and is no better than guessing one value for all (rev-vdW-DF2 was 50% off, and misses). The worst was four times too high, in a perfect layer that left its fragments no free site, and 3 more layers gave no value. The 10 chances that a precursor reacts at a collision were 4.2 decades off, too high in 8, which misses, and is no better than guessing one value for all (rev-vdW-DF2 was 4.0 decades off, too high in 8, and misses). About half of those references are our estimates from the dose that saturates a face, whereas the calculation is for its best site. The 12 chances that H₂ or CH₄ reacts at a collision with a metal were 1.6 decades off, too high in 12, which passes (rev-vdW-DF2 was 1.0 decades off, too high in 10, and passes). The 43 full layers' densities were 27% off, which misses. On metals the outcome was right for 42 of 43 molecules that react on heating, and 18 of 27 that leave whole, which misses. Another 5 of its slowest cases hadn't ended. No rate was checked for a precursor of Mo, Ru or Hf, on a native oxide, or for any precursor on a layer.", "The layer is one packing in a small periodic cell, on an ideal slab, and a missing molecule repeats in every cell. A real layer has a range of gaps, and boundaries and dirt, and can spread aside to make room. A co-reactant can also change it, as by hydrolysing a silane's remaining ligands. So these numbers don't say whether a real film grows. No barrier in a layer has been checked against a measurement.", "Forty cases on layers were searched again, from another seed and with twice the effort. In r²SCAN+rVV10, 76 bound states moved by 0.06 eV on average (5% of the binding), and three were lower by 0.2 to 0.9 eV. 126 reactions' tops moved by 0.15 eV (13% of their mean distance from the gas's level): 12 were lower by 0.2 to 1.3 eV, and 14 higher by 0.2 to 1.0. So the fastest rate at 250 °C moved over a hundredfold on 17 of 75 faces. Both searches share their potentials and their rules for sites, and can miss the same path.", "Outside the rates, energies are electronic ones, extrapolated to no smearing, with no zero-point, thermal or entropy terms and no spin–orbit coupling. They hold for this slab and coverage, and the slab's size wasn't varied for this case.", "These are calculated steps on ideal slabs, and no forecast of whether or where a film grows, even where the methods agree. A rule that we built on such steps called 22 of 50 published cases of selective deposition rightly (44%), where always saying “no selectivity” gets 25."], "on_the_full_layer": {"the_layer_alone": {"room_above_the_roomiest_site_Å": 2.1, "work_function_eV": 2.4, "dipole_e_Å": 2.09}, "binding": {"doubts": ["Some of these results are doubtful; see the notes after them."], "value": {"quantity": "adsorption energy of the whole precursor, which is negative where it binds", "eV": {"r²SCAN+rVV10": -1.45, "optB88-vdW": -1.39, "rev-vdW-DF2": -1.16}, "agreement": "The slab's 3 methods with dispersion agree on the sign, and span 0.29 eV, or 20% of r²SCAN+rVV10's value."}, "held_by": "the charge that it has traded with the surface, with no bond or hydrogen bond, going by distances", "shortest_distances_Å": {"its Mo to an inhibitor's H": 2.86}, "height_of_its_Mo_above_the_undisturbed_layer's_highest_heavy_atom_Å": 0.4, "bader_charge_of_the_bound_molecule_e": -0.83, "notes_on_the_results": {"doubts": ["The bound precursor is partly or wholly an ion, with no bond to the face or the layer. Such ions repel, so this binding holds only for about one to a cell, and doesn't show that they would fill the sites. No hybrid checked that transfer of charge, which semilocal functionals tend to overstate."]}}, "reactions": [{"sort": "scission of its Mo–Cl bond", "equation": "MoO₂Cl₂ → MoO₂Cl* + Cl*"}], "not_searched": ["No further reaction was searched, since in the learned potential the precursor reacts freely with the face itself."], "rates": {"celsius": [250, 400, 550], "gas_pressure_Pa": 10, "log10_collisions_with_a_site_per_second": [4.2, 4.2, 4.1], "the_whole_molecule": {"vibrations": "estimated", "entropy_of_adsorption_J_per_mol_K_at_400_C_and_1_bar": -163, "desorption": {"log10_prefactor_per_second_at_400_C": 16.4, "arrhenius_activation_energy_eV_at_400_C": {"r²SCAN+rVV10": 1.3, "rev-vdW-DF2": 1.01, "optB88-vdW": 1.24}, "log10_rate_constant_per_second": {"r²SCAN+rVV10": [3.8, 6.7, 8.4], "rev-vdW-DF2": [6.6, 8.8, 10.2], "optB88-vdW": [4.4, 7.1, 8.8], "spread": [2.8, 2.1, 1.8]}}, "log10_share_of_sites_taken_if_it_did_not_react": {"r²SCAN+rVV10": [-0.1, -2.5, -4.3], "rev-vdW-DF2": [-2.4, -4.7, -6.1], "optB88-vdW": [-0.4, -3.0, -4.7], "spread": [2.3, 2.2, 1.8]}}, "reactions": [{"equation": "MoO₂Cl₂ → MoO₂Cl* + Cl*"}]}}, "on_the_layer_with_one_molecule_missing": {"the_layer_alone": {"room_above_the_roomiest_site_Å": 4.3, "work_function_eV": 2.73, "dipole_e_Å": 1.81}, "binding": {"notes_on_the_results": {"doubts": ["No sound bound state of the whole precursor was found, but a pose reacted as DFT relaxed it."]}}, "reactions": [{"sort": "scission of its Mo–Cl bond", "equation": "MoO₂Cl₂ → MoO₂Cl* + Cl*", "outcome": "No barrier to the change of bonds was calculated, since in the learned potential this path's top lay over 0.4 eV under the gas, and the precursor didn't stay whole at its start.", "values": [{"quantity": "reaction energy with all the products on the surface, from the layer and the gas apart", "eV": {"r²SCAN+rVV10": -5.49, "optB88-vdW": -5.02, "rev-vdW-DF2": -4.95}, "agreement": "The slab's 3 methods with dispersion agree on the sign, and span 0.54 eV, or 10% of r²SCAN+rVV10's value."}], "states": [{"state": "the products on the surface", "energy_eV": -5.49, "lengths_Å": {"Mo141–Cl144": 3.06, "Cl144–Mo70": 2.63}, "height_of_its_Mo_above_the_undisturbed_layer's_highest_heavy_atom_Å": -2.6, "bonded_neighbours_Å": {"Mo70": "11 Mo at 2.63 to 3.18, Cl144 2.63", "Mo141": "O143 1.82, O142 1.94, Cl145 2.34, Mo69 2.60, Mo70 2.63, Mo67 2.85", "Cl144": "Mo80 2.49, Mo70 2.63, Mo75 2.65"}, "bader_charges_e": {"Mo70": 0.2, "Mo141": 1.33, "Cl144": -0.67}, "work_function_eV": 3.16, "dipole_e_Å": 1.44}], "positions_Å": {"the products on the surface": "Mo67 6.21 6.43 12.67; Mo69 3.82 8.58 12.59; Mo70 3.40 5.91 12.72; Mo75 5.67 3.82 12.56; Mo80 2.98 3.15 12.64; Mo87 6.47 9.26 12.67; Mo141 4.43 7.25 14.74; O142 5.10 9.00 14.25; O143 6.05 6.41 14.67; Cl144 4.05 4.22 14.62; Cl145 3.12 7.39 16.67"}}, {"sort": "the reaction of a pose as DFT relaxed it", "equation": "MoO₂Cl₂ → its products* (Mo–Cl parted)", "outcome": "A pose that the learned potential had reached from the gas, with springs keeping the precursor whole, reacted as DFT relaxed it. No barrier before that pose was searched for.", "values": [{"quantity": "reaction energy with all the products on the surface, from the layer and the gas apart", "eV": {"r²SCAN+rVV10": -5.82, "optB88-vdW": -5.35, "rev-vdW-DF2": -5.28}, "agreement": "The slab's 3 methods with dispersion agree on the sign, and span 0.54 eV, or 9% of r²SCAN+rVV10's value."}], "states": [{"state": "the products on the surface", "energy_eV": -5.82, "height_of_its_Mo_above_the_undisturbed_layer's_highest_heavy_atom_Å": -2.9, "bonded_neighbours_Å": {"Mo141": "O142 1.98, O143 2.10, Cl144 2.36, Cl145 2.81, Mo70 2.41, Mo75 2.69, Mo80 2.72, Mo67 3.19"}, "bader_charges_e": {"Mo141": 1.1}, "work_function_eV": 3.15, "dipole_e_Å": 1.45}]}], "not_searched": ["No further reaction was searched, since in the learned potential the precursor reacts freely with the face itself."], "rates": {"celsius": [250, 400, 550], "gas_pressure_Pa": 10, "log10_collisions_with_a_site_per_second": [4.2, 4.2, 4.1], "reactions": [{"equation": "MoO₂Cl₂ → MoO₂Cl* + Cl*", "note": "No barrier was found on the path to its product, so its rate is an upper limit.", "vibrations": "from the clean face", "log10_chance_that_a_colliding_molecule_reacts_before_it_leaves": {"r²SCAN+rVV10": [0.0, 0.0, 0.0], "rev-vdW-DF2": [0.0, 0.0, 0.0], "optB88-vdW": [0.0, 0.0, 0.0], "spread": [0.0, 0.0, 0.0]}, "log10_rate_per_site_per_second_if_it_were_the_only_reaction": {"r²SCAN+rVV10": [4.2, 4.2, 4.1], "rev-vdW-DF2": [4.2, 4.2, 4.1], "optB88-vdW": [4.2, 4.2, 4.1], "spread": [0.0, 0.0, 0.0]}}, {"equation": "MoO₂Cl₂ → its products* (Mo–Cl parted)", "note": "No barrier was found on the path to its product, so its rate is an upper limit.", "vibrations": "estimated", "log10_chance_that_a_colliding_molecule_reacts_before_it_leaves": {"r²SCAN+rVV10": [0.0, 0.0, 0.0], "rev-vdW-DF2": [0.0, 0.0, 0.0], "optB88-vdW": [0.0, 0.0, 0.0], "spread": [0.0, 0.0, 0.0]}, "log10_rate_per_site_per_second_if_it_were_the_only_reaction": {"r²SCAN+rVV10": [4.2, 4.2, 4.1], "rev-vdW-DF2": [4.2, 4.2, 4.1], "optB88-vdW": [4.2, 4.2, 4.1], "spread": [0.0, 0.0, 0.0]}}]}}, "run_times": ["annealing of the layer with the learned potential PET-MAD and D3(BJ), 2 runs (140 to 166 atoms): 436 to 568 s each on 16 vCPUs (AMD EPYC).", "search for the precursor's poses on the layer with the learned potential PET-MAD and D3(BJ), 2 runs (145 to 171 atoms): 670 to 946 s each on 16 vCPUs (AMD EPYC).", "search for the precursor's reaction in the layer with the learned potential PET-MAD and D3(BJ), 2 runs (145 to 171 atoms): 3,398 to 5,476 s each on 16 vCPUs (AMD EPYC).", "r²SCAN+rVV10 relaxation of a molecule in the DFT code, with the learned potential PET-MAD choosing the steps (5 atoms): 22 s on 8 vCPUs (AMD EPYC).", "r²SCAN+rVV10 single point of a molecule in the DFT code, with a search for lower electronic states (5 atoms): 33 s on 8 vCPUs (AMD EPYC).", "r²SCAN+rVV10 relaxation, with the learned potential PET-MAD choosing the steps, 9 runs (140 to 171 atoms): 90 to 629 s each on 16 vCPUs (AMD EPYC, Intel Xeon).", "anneals by molecular dynamics, and relaxations with a learned potential, and not DFT (171 atoms): 177 s on one shared H100.", "r²SCAN+rVV10 single point, with a search for lower electronic states, 7 runs (140 to 171 atoms): 1,279 to 3,255 s each on 16 vCPUs (AMD EPYC).", "r²SCAN+rVV10 relaxation, with the learned potential PET-MAD choosing the steps (171 atoms): 1,142 s on 32 vCPUs (AMD EPYC).", "r²SCAN+rVV10 single point, with a search for lower electronic states, 2 runs (171 atoms): 933 to 1,026 s each on 32 vCPUs (Intel Xeon).", "r²SCAN+rVV10 held relaxation, with the learned potential PET-MAD choosing the steps (171 atoms): 480 s on 16 vCPUs (AMD EPYC).", "r²SCAN+rVV10 held relaxation, with the learned potential PET-MAD choosing the steps (171 atoms): 655 s on 32 vCPUs (AMD EPYC).", "rev-vdW-DF2 single point, with a search for lower electronic states, 5 runs (140 to 171 atoms): 618 to 1,126 s each on 16 vCPUs (AMD EPYC, Intel Xeon).", "optB88-vdW single point, with a search for lower electronic states, 5 runs (140 to 171 atoms): 556 to 839 s each on 16 vCPUs (AMD EPYC, Intel Xeon).", "rev-vdW-DF2 single point of a molecule in the DFT code, with a search for lower electronic states (5 atoms): 16 s on 8 vCPUs (AMD EPYC).", "optB88-vdW single point of a molecule in the DFT code, with a search for lower electronic states (5 atoms): 15 s on 8 vCPUs (AMD EPYC).", "rev-vdW-DF2 single point, with a search for lower electronic states, 2 runs (171 atoms): 511 to 618 s each on 32 vCPUs (AMD EPYC).", "optB88-vdW single point, with a search for lower electronic states, 2 runs (171 atoms): 314 to 810 s each on 32 vCPUs (AMD EPYC, Intel Xeon)."]}